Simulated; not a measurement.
{"formula": "Pb2MnReO6", "space_group": "C2/m", "property": "Bader charges", "method": {"name": "r²SCAN+U (U = 1.7 eV on Mn), with Bader's analysis of the density", "program": "our DFT code", "known_error": "In our tests on over 100 crystals, our DFT code's and VASP's mean charges of an element differed by 0.01 e in the median, and by about 0.3 e at most, in perchlorates, where our DFT code's match a calculation with all the electrons."}, "notes": ["A Bader charge is not an oxidation state: in a salt it's usually smaller, and in an alloy it also counts how the atoms share the space.", "Our own script averages the atoms' charges, and gives any maximum of the density on a bond between two like atoms of a non-metal or metalloid to those atoms.", "Electrons between the atoms, as in an electride, count as an atom's unless the density has a maximum there.", "The values leave out spin–orbit coupling.", "The remaining notes are on the crystal's structure and ground state.", "The crystal's structure is within 0.1 Å of space group I4/m.", "The magnetic orders were compared without spin–orbit coupling, which is strong on Re, and can change which is lowest.", "r²SCAN+U can choose the wrong magnetic order, or give one to a crystal that really has none."], "caution": "The crystal's structure or ground state is in some doubt; see the notes after the results.", "structure": {"cell": {"a": 17.798, "b": 8.232, "c": 5.629, "beta": 108.42}, "sites": [["Pb", "4g", 0, 0.2493, 0], ["Pb", "8j", 0.1666, 0.2498, 0.6735], ["Mn", "2c", 0, 0, 0.5], ["Mn", "4i", 0.3333, 0, 0.8302], ["Re", "2d", 0, 0.5, 0.5], ["Re", "4i", 0.1667, 0, 0.1665], ["O", "4h", 0, 0.2652, 0.5], ["O", "4i", 0.0713, 0, 0.8874], ["O", "4i", 0.1058, 0, 0.3896], ["O", "4i", 0.2276, 0, 0.9394], ["O", "4i", 0.2618, 0, 0.4423], ["O", "4i", 0.4046, 0, 0.2217], ["O", "4i", 0.4392, 0, 0.7248], ["O", "8j", 0.1668, 0.2349, 0.1595]], "relaxed_in": "r²SCAN+U (U = 1.7 eV on Mn)", "starting_structure": "a calculated one from the Materials Project"}, "values": {"mean_charges_e": {"Pb": 1.45, "Mn": 1.58, "Re": 2.8, "O": -1.21}, "mean_basin_volumes_Å3": {"Pb": 19.4, "Mn": 9.3, "Re": 9.2, "O": 12.2}}, "ground_state": {"method": "r²SCAN+U", "program": "our DFT code", "energy_above_hull_meV_per_atom": 18, "magnetic_order": "ferrimagnetic"}, "notes_on_the_results": {"notes": ["The remaining notes are on the crystal's structure and ground state.", "The crystal comes out as a metal with its U, which suits insulators: a U favours moments, and an order of charges or orbitals that would open a gap can be missed."]}, "run_times": {"this_property": ["Our DFT code, r²SCAN+U single point with Bader charges (30 atoms, 270 k-points, spin-polarised): 2.0 min on 16 vCPUs (AMD EPYC)."]}}